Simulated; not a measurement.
{"formula": "SrScSn", "space_group": "P4/nmm", "property": "magnetic ground state among collinear orders", "method": {"name": "r²SCAN", "program": "dft", "known_error": "On metals with no moment on V to Ni or in an f shell in our tests, it told rightly whether a magnet has a net moment or is an antiferromagnet in 4 of 7, gave moments to 7 of 18 that have no magnetic order, and made weak magnets' moments several times too large. Its competing phases and elements may have used any of our builds. Put on one zero, their energies agreed within 0.13 meV per atom in nine of ten, but about one magnetic run in fifty ended in another state."}, "notes": ["The moments are spins alone, and a site's is that within a sphere whose radius is about 0.4 of its atom's shortest bond.", "The values with spin–orbit coupling rest on a further run, with no atom moved and the spins started along c. All the others leave it out.", "The polarisation is averaged over about 0.1 eV.", "r²SCAN can give a metal moments that are too large, or that the real one lacks, and can choose the wrong order."], "caution": "Some of these results are doubtful; see the notes after them.", "structure": {"origin_choice": 2, "cell": {"a": 4.756, "c": 8.34}, "sites": [["Sr", "2c", 0.25, 0.25, 0.347], ["Sc", "2a", 0.75, 0.25, 0], ["Sn", "2c", 0.25, 0.25, 0.7737]], "relaxed_in": "r²SCAN", "starting_structure": "a calculated one from the Alexandria database"}, "values": {"magnetic_order": "ferromagnetic", "kind_of_order_is_decided_in_this_method": false, "net_moment_μB_per_formula_unit": 1.0, "magnetisation_T": 0.12, "site_moments_μB": {"Sr": 0.07, "Sc": 0.51, "Sn": -0.05}, "spin_polarisation_at_fermi_level_percent": 100, "whole_band_gap_of_the_insulating_spin_eV": 0.63, "with_spin_orbit": {"sizes_of_spin_moments_μB": {"Sc": 0.51}, "net_spin_moment_μB_per_formula_unit": 1.0}, "without_it_on_the_same_k_points": {"sizes_of_spin_moments_μB": {"Sc": 0.51}, "net_spin_moment_μB_per_formula_unit": 1.0}, "list_of_orders": [{"order": "parallel spins", "energy_meV_per_magnetic_atom": 0}, {"order": "spins opposed in none of the Sc–Sc pairs at 3.36 Å and all at 8.34 Å", "energy_meV_per_magnetic_atom": 1.8}, {"order": "spins opposed in 1/4 of the Sc–Sc pairs at 3.36 Å and all at 8.34 Å (0.4 μB on Sc)", "energy_meV_per_magnetic_atom": 81}, {"order": "spins opposed in half of the Sc–Sc pairs at 3.36 Å and all at 8.34 Å (0.3 μB on Sc)", "energy_meV_per_magnetic_atom": 84}]}, "ground_state": {"method": "r²SCAN", "program": "dft", "energy_above_hull_meV_per_atom": 0}, "notes_on_the_results": {"notes": ["By their coarse meshes of k-points, the list's energies can be several meV off.", "The magnetic order is undecided, since the lowest states are too close to rank with confidence. One of them has opposed spins and no net moment, and the values are for another.", "This is the lowest state found from ten collinear starts. The list's distances and energies, per Sc, are from rougher runs with fewer k-points, on the structure relaxed from parallel spins. With the full k-points, and relaxed only where that promised a gain, the best other state lies 2.0 meV per Sc higher. The list leaves out further states, from +86 up.", "It is a half-metal, with its gap in the minority spin."]}}